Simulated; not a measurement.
{"material": "amorphous Hf₅₈Si₂₅Nb₁₇ oxide", "family": "amorphous high-κ oxides", "design": {"base": "Hf", "second": "Nb", "second_percent": 17, "third": "Si", "third_percent": 25, "fourth": null, "fourth_percent": 0, "nitrogen": 0}, "nominal_atomic_percent": {"Hf": 18.8, "Nb": 5.51, "O": 67.59, "Si": 8.1}, "method": "One cell of this glass, which learned potentials quenched from the melt and DFT then relaxed. One cell's values scatter about the glass's. Springs kept the hot anions from pairing. So fast a quench leaves more disorder than a real glass has, and the composition may really crystallise or unmix. VASP then calculated the cells in r²SCAN+rVV10 at one k-point, without spin. A cell counts as relaxed if no force is over 0.15 eV/Å. A learned potential proposes how the ions follow a strain or a field, and directions in which it slides are pinned. That can leave one cell's modulus a fifth too high. The moduli are Voigt's averages, an upper bound. Neighbours are counted within 1.32 times the cation's usual distance to its three nearest anions, and their means are over the cations. The mean bond length averages each kind of bond's median. The formation energy is from the elements' crystals and molecules, whose runs had their own cutoff and k-meshes, with no correction. The electrons' responses are plain r²SCAN's. The spectrum is of independent electrons on a finer mesh, with the empty bands raised by HSE06's shift. Tauc's line is fitted where α is 30,000 to 200,000 per cm, and no gap is given where it ends well below the cells' lowest transitions. The index is at 633 nm, from ε∞ in a finite field, with that spectrum's dispersion.", "check_against_measurements": {"summary": "Against measurements on dense films and bulk glasses of oxides and oxynitrides, this method's mean error, and its root-mean-square error in a change, were: density 1% low and 5% (45 cases); Young's modulus 18% low and 21% (29 cases); index 1% high and 3% (34 cases); dielectric constant κ 3% low and 37% (76 cases); Tauc gap 13% low and 23% (31 cases, and 1 with no value). Over amorphous materials of all sorts, they were 1% high and 2% for 50 bond lengths, and 1% high and 13% for 53 coordination numbers. No formation energy or thermal conductivity was compared.", "properties": {"density": {"bar": "met", "least_change_taken_as_resolved": "12%"}, "Young's modulus": {"bar": "missed, with an error in a change of 21% (23% among films), against a bar of 11% and 64% for predicting no change", "least_change_taken_as_resolved": "26%"}, "refractive index": {"bar": "missed, with an error in a change of 4.1% among films, against a bar of 3.5% and 19% for predicting no change", "least_change_taken_as_resolved": "7%"}, "dielectric constant κ": {"bar": "missed, with an error in a change of 37% (45% among films), against a bar of 15% and 90% for predicting no change", "least_change_taken_as_resolved": "57%"}, "Tauc gap": {"bar": "missed, with an error in a change of 23%, against a bar of 9% and 39% for predicting no change", "least_change_taken_as_resolved": "26%"}, "mean bond length": {"bar": "missed, with an error in a change of 2.7% among films, against a bar of 2% and 22% for predicting no change", "least_change_taken_as_resolved": "4%"}, "mean coordination number": {"bar": "missed, with an error in a change of 13% (15% among films), against a bar of 10% and 69% for predicting no change", "least_change_taken_as_resolved": "17%"}}}, "atoms_in_the_cell": {"Hf": 19, "Nb": 6, "O": 69, "Si": 8}, "density_g_per_cm3": 6.719, "youngs_modulus_gpa": 130.33, "mean_coordination": 5.636, "mean_bond_length_angstrom": 1.996, "formation_energy_ev_per_atom": -3.335, "static_dielectric_constant": 15.462, "refractive_index": 1.986, "tauc_gap_ev": 4.357, "bulk_modulus_gpa": 98.72, "shear_modulus_gpa": 50.911, "electronic_dielectric_constant": 3.822, "hse06_gap_between_levels_at_gamma_ev": 4.448, "failures": [], "structure_from_the_learned_potential": {"cubic_cell_side_angstrom": 10.938, "positions_angstrom": {"Hf": [[4.066, 3.856, 10.145], [3.257, 3.431, 6.953], [6.467, 3.453, 7.897], [7.184, 3.933, 3.547], [6.015, 9.513, 7.456], [2.754, 8.148, 2.623], [9.593, 8.37, 8.546], [5.473, 1.284, 4.874], [5.762, 9.453, 2.433], [8.89, 0.566, 3.742], [7.344, 4.985, 0.42], [5.342, 2.035, 1.502], [8.902, 5.75, 6.331], [5.414, 7.093, 4.531], [9.853, 5.812, 3.082], [0.184, 9.003, 5.226], [0.091, 3.389, 4.779], [3.838, 4.393, 3.221], [3.874, 0.72, 9.055]], "Nb": [[0.911, 10.532, 1.848], [4.859, 7.517, 10.586], [0.916, 2.228, 9.706], [8.063, 8.508, 4.666], [2.369, 8.712, 8.334], [2.084, 6.206, 5.454]], "O": [[1.603, 7.844, 6.432], [10.141, 1.856, 10.599], [10.2, 1.701, 4.636], [3.354, 4.474, 5.187], [2.37, 3.396, 8.98], [4.519, 4.896, 7.999], [7.375, 10.088, 3.607], [9.006, 0.709, 1.775], [0.538, 9.164, 8.467], [6.517, 6.737, 0.014], [4.177, 6.806, 6.174], [3.739, 9.852, 7.644], [2.006, 3.544, 3.037], [5.701, 5.277, 3.712], [0.649, 6.23, 10.122], [10.077, 3.899, 6.58], [0.917, 1.453, 2.003], [1.828, 5.084, 6.873], [9.64, 7.817, 6.385], [9.573, 7.698, 3.814], [5.298, 0.451, 2.772], [6.647, 1.146, 0.341], [4.062, 1.799, 10.857], [1.326, 8.363, 1.01], [7.355, 5.07, 7.275], [3.322, 6.373, 3.611], [10.588, 3.945, 9.012], [1.938, 0.708, 9.805], [7.525, 6.608, 5.173], [1.659, 2.454, 5.688], [9.874, 8.015, 10.513], [4.692, 2.491, 8.558], [10.839, 10.123, 3.318], [7.447, 1.952, 4.197], [9.654, 6.295, 8.327], [9.207, 10.005, 5.23], [4.39, 8.744, 3.803], [6.161, 4.03, 9.936], [1.357, 7.939, 4.003], [2.912, 1.32, 7.33], [9.104, 5.13, 10.628], [5.143, 2.872, 3.478], [4.295, 3.939, 1.246], [1.3, 3.411, 0.379], [10.777, 10.416, 0.297], [8.423, 10.681, 10.21], [6.782, 7.852, 3.173], [8.941, 4.498, 4.553], [6.107, 0.221, 6.412], [3.968, 5.959, 10.488], [6.243, 9.459, 0.42], [6.331, 8.572, 5.732], [6.955, 3.347, 1.644], [7.816, 9.075, 8.17], [0.423, 5.542, 4.649], [5.781, 10.746, 9.203], [2.862, 6.912, 8.376], [2.668, 10.143, 2.263], [3.349, 8.894, 9.967], [5.355, 2.921, 6.196], [1.251, 10.598, 5.815], [8.283, 2.597, 8.082], [8.066, 5.44, 2.304], [10.549, 3.738, 2.642], [5.351, 7.552, 8.466], [10.856, 6.392, 1.58], [10.918, 1.77, 8.042], [3.533, 0.811, 4.895], [4.43, 7.961, 1.43]], "Si": [[0.216, 7.359, 0.337], [0.932, 3.092, 1.908], [6.811, 10.718, 10.496], [9.497, 0.499, 0.256], [4.316, 6.495, 7.762], [2.26, 0.903, 5.864], [9.833, 2.96, 7.88], [10.276, 5.431, 9.576]]}}, "structure_relaxed_by_dft": {"cubic_cell_side_angstrom": 10.926, "positions_angstrom": {"Hf": [[4.061, 3.852, 10.129], [3.252, 3.414, 6.946], [6.452, 3.425, 7.895], [7.182, 3.938, 3.542], [5.995, 9.504, 7.444], [2.742, 8.143, 2.62], [9.576, 8.361, 8.547], [5.478, 1.282, 4.863], [5.75, 9.447, 2.425], [8.891, 0.558, 3.746], [7.338, 4.98, 0.417], [5.336, 2.036, 1.505], [8.894, 5.743, 6.339], [5.402, 7.087, 4.526], [9.835, 5.818, 3.073], [0.173, 8.988, 5.219], [0.11, 3.4, 4.766], [3.834, 4.388, 3.22], [3.862, 0.704, 9.057]], "Nb": [[0.906, 10.531, 1.852], [4.854, 7.524, 10.568], [0.912, 2.235, 9.697], [8.039, 8.504, 4.66], [2.363, 8.7, 8.279], [2.089, 6.194, 5.441]], "O": [[1.658, 7.865, 6.427], [10.123, 1.859, 10.582], [10.192, 1.717, 4.622], [3.33, 4.475, 5.183], [2.372, 3.394, 8.963], [4.514, 4.872, 7.994], [7.349, 10.093, 3.616], [9.0, 0.698, 1.774], [0.536, 9.149, 8.456], [6.516, 6.73, 0.004], [4.179, 6.77, 6.168], [3.75, 9.844, 7.608], [1.979, 3.554, 3.056], [5.691, 5.269, 3.722], [0.66, 6.221, 10.107], [10.068, 3.897, 6.566], [0.909, 1.468, 2.003], [1.805, 5.088, 6.869], [9.675, 7.804, 6.388], [9.56, 7.71, 3.809], [5.29, 0.45, 2.772], [6.634, 1.132, 0.348], [4.062, 1.799, 10.847], [1.334, 8.365, 1.009], [7.355, 5.041, 7.276], [3.328, 6.371, 3.594], [10.572, 3.937, 8.994], [1.933, 0.712, 9.814], [7.513, 6.61, 5.184], [1.662, 2.454, 5.695], [9.863, 7.998, 10.514], [4.683, 2.476, 8.55], [10.818, 10.112, 3.329], [7.444, 1.954, 4.183], [9.627, 6.286, 8.33], [9.189, 9.999, 5.239], [4.385, 8.74, 3.792], [6.158, 4.013, 9.925], [1.358, 7.909, 4.015], [2.897, 1.309, 7.341], [9.109, 5.115, 10.633], [5.136, 2.871, 3.48], [4.276, 3.943, 1.25], [1.292, 3.429, 0.374], [10.771, 10.402, 0.293], [8.418, 10.662, 10.19], [6.776, 7.846, 3.167], [8.928, 4.518, 4.55], [6.126, 0.23, 6.405], [3.971, 5.952, 10.464], [6.241, 9.431, 0.412], [6.306, 8.567, 5.717], [6.937, 3.347, 1.641], [7.793, 9.045, 8.151], [0.416, 5.547, 4.636], [5.773, 10.734, 9.19], [2.864, 6.895, 8.378], [2.661, 10.139, 2.276], [3.385, 8.901, 9.924], [5.342, 2.914, 6.188], [1.242, 10.585, 5.816], [8.272, 2.571, 8.066], [8.046, 5.443, 2.298], [10.518, 3.754, 2.632], [5.361, 7.53, 8.445], [10.888, 6.381, 1.591], [10.917, 1.762, 8.021], [3.536, 0.816, 4.904], [4.416, 7.957, 1.424]], "Si": [[0.227, 7.349, 0.34], [0.916, 3.105, 1.905], [6.804, 10.698, 10.479], [9.49, 0.495, 0.251], [4.314, 6.475, 7.762], [2.254, 0.898, 5.869], [9.822, 2.946, 7.858], [10.269, 5.422, 9.569]]}}, "run_times": ["melt and quench on the learned potential PET-MAD-S 1.6 (with VASP's single points, to correct its pressure), 6 runs (98 to 102 atoms): 5,593 to 6,906 s each on 4 vCPUs (AMD EPYC, Intel Xeon).", "r²SCAN+rVV10 relaxation in VASP, 6 runs (98 to 102 atoms): 320 to 1,515 s each on 16 vCPUs (AMD EPYC, Intel Xeon).", "r²SCAN response to a field in VASP, 4 runs (98 to 102 atoms): 1,713 to 2,559 s each on 16 vCPUs (AMD EPYC).", "r²SCAN+rVV10 force constants in VASP, 4 runs (98 to 102 atoms): 525 to 975 s each on 16 vCPUs (AMD EPYC, Intel Xeon).", "r²SCAN+rVV10 elastic constants in VASP, 6 runs (98 to 102 atoms): 859 to 1,574 s each on 16 vCPUs (AMD EPYC, Intel Xeon).", "HSE06 levels in VASP, 4 runs (98 to 102 atoms): 191 to 259 s each on 16 vCPUs (AMD EPYC).", "r²SCAN optical spectrum in VASP, 4 runs (98 to 102 atoms): 487 to 907 s each on 16 vCPUs (AMD EPYC, Intel Xeon)."]}